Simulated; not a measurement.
{"formula": "TlLaGeS4", "space_group": "P2_1/m", "property": "band gap", "method": {"name": "HSE06, without phonons or spin–orbit coupling, but for the values that name the coupling", "program": "dft", "known_error": "In our tests on 150 semiconductors to which it gave 1 to 4 eV, HSE06 missed the measured gap by 0.3 eV on average, and was up to about 1 eV too narrow in ionic ones."}, "notes": ["The change that spin–orbit coupling makes to the gap is from HSE06 made self-consistent with it.", "In our tests on 16 gaps under 4 eV, HSE06 with the coupling was 0.2 eV narrower than measured on average, and it can be 1 eV narrower in an ionic crystal.", "Coordinates of k are in the reciprocal axes of the conventional cell."], "values": {"band_gap_eV": 2.89, "gap_type": "indirect", "valence_top_at": "Γ", "conduction_bottom_at": "zone-boundary point k = (0.5, 0, −0.5)", "least_direct_gap_eV": 3.05, "least_direct_gap_at": "zone-boundary point k = (0.5, 0, −0.5)", "band_gap_with_spin_orbit_eV": 2.84, "least_direct_gap_with_spin_orbit_eV": 2.99}, "structure": {"cell": {"a": 6.663, "b": 6.61, "c": 8.598, "beta": 107.6}, "sites": [["Tl", "2e", 0.2347, 0.25, 0.4331], ["La", "2e", 0.2623, 0.25, 0.9426], ["Ge", "2e", 0.713, 0.25, 0.8089], ["S", "2e", 0.9032, 0.25, 0.0716], ["S", "2e", 0.909, 0.25, 0.6462], ["S", "4f", 0.5054, 0.0092, 0.2285]], "relaxed_in": "r²SCAN+rVV10", "starting_structure": "a calculated one from the Alexandria database"}, "ground_state": {"method": "r²SCAN+rVV10", "program": "dft", "energy_above_hull_meV_per_atom": 0, "band_gap_eV": 2.32, "band_gap_with_spin_orbit_eV": 2.27, "magnetic_order": "none"}, "run_times": {"this_property": ["HSE06 single point with band energies, 2 runs (14 atoms): 13 s (12 k-points, bands at 1 k-point) and 16 s (24 k-points, bands at 7 k-points) on 16 vCPUs.", "HSE06+SOC single point with band energies (14 atoms, 12 k-points, bands at 1 k-point): 2.2 min on 16 vCPUs (Intel Xeon).", "Together these used 43 vCPU-minutes."]}}